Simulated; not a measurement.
{"molecule": "FNO", "what": "The cross section and rate for the ionisation of nitrosyl fluoride by electrons, with its polarisability, in the gas", "formula": "FNO", "about": "Each species is calculated as one molecule in vacuum, in its lowest form found. Molecules are chosen to fill series, and some have never been made.", "series": ["The ions of the nitrosyl compounds XNO, in the gas", "The ions of MOF, in the gas", "The ions of N(O)X, in the gas", "The ions of NOₙF, in the gas", "The ions of NOFₙ, in the gas"], "method": {"structure": "The lowest form found of the neutral, a singlet, from starts that the learned potential OrbMol-v2 proposed. It was relaxed in ωB97X-D3(BJ), in PySCF.", "cross_section": "The binary-encounter-Bethe (BEB) model of Kim and Rudd (Phys. Rev. A 50, 3954), a formula with no fitted constant, on the binding and kinetic energies of Hartree–Fock orbitals from PySCF 2.15.1. Those are in def2-TZVP. The level with the largest share (99%) of the orbital that ωB97X-D3(BJ)'s ion lacks is moved to ωB97M-V's vertical ionisation energy, as is any that lies above that, and the others keep Hartree–Fock's energies, which are often too deep. The rates depend strongly on those levels, so they're rougher than the peak. It's the total over all the ions that a collision gives, but leaves out excitation followed by autoionisation. Orbitals of like energies are listed together.", "on_G₀W₀'s_levels": "The same sum, on ωB97X-D3(BJ)'s orbitals in that basis, with their binding energies from PySCF's G₀W₀ (density-fitted, by analytic continuation), and with no level moved. Each estimates a band of the photoelectron spectrum, without spin–orbit coupling, though beyond about 20 eV a real band often breaks up into satellites. Levels that DFT puts deeper than 40 eV only keep DFT's energies, and are marked so. A level's make-up is Löwdin's, in the free atoms' orbitals.", "dipole_and_polarisability": "ωB97M-V without its VV10 term, in PySCF, with all electrons in x2c-TZVPPall and diffuse functions. The polarisability is the electronic part alone, from the dipole in small static fields."}, "checks_against_measurements": ["On 13 measured peak cross sections of main-group molecules (etchants, CO2 and halides of Si, Ga, Ge and Sn), BEB on Hartree–Fock's levels is off by a mean of 1.54 Å² (20.6%), and it misses the limits that were set beforehand (20% in values, 50% in their differences, and 85% of those with the right sign). Its mean signed error is -9.8%, and its largest is 3.71 Å². Its differences between related molecules are 38% off, and 10 of the 11 that are clearly not zero have the right sign. On those 13, BEB on G₀W₀'s levels is off by 22.7%, and misses the limits too. On 7 more (alcohols, oxides of nitrogen and C2H2), which are too few to judge, the two are off by 12.5% and 20.6%, or 16.1% and 19.5% with a rough value for SiMe4.", "The rates, and the cross sections away from the peak, aren't checked.", "On 240 measured photoelectron bands up to 20 eV, of 50 small closed-shell molecules with no metal (matched in order), G₀W₀ is off by a mean of 0.24 eV (1.6%) and at most 1.0 eV, which passes the limit of 3% that was set beforehand. On 58 measured first bands of closed shells, many with heavy atoms, G₀W₀ is off by a mean of 0.15 eV (1.3%) and at most 0.5 eV, which passes the limit of 3% that was set beforehand. Radicals' aren't checked.", "On 16 measured polarisabilities (of hydrides, halides, three metallocenes and OsO4), ωB97M-V is off by a mean of 0.31 Å³ (3.6%), which passes the limit of 6% that was set beforehand, as do its trends. It had no case like this one, so this counts as unchecked."], "vertical_ionisation_energy_eV": {"ωB97M-V": 13.02, "PBE0-D3(BJ)": 13.0, "r²SCAN-D4": 12.94, "B2GP-PLYP-D3(BJ)": 13.19, "CCSD(T)": 13.02}, "Hartree–Fock_orbitals_[binding_eV,kinetic_eV,electrons]": [[14.0, 78.8, 2, "moved to the ionisation energy"], [17.1, 84.7, 4], [20.3, 57.2, 2], [21.4, 63.8, 2], [22.0, 67.7, 2], [26.9, 80.4, 2], [42.5, 102.0, 2], [46.4, 78.2, 2], [431.5, 602.6, 2], [564.2, 794.5, 2], [715.8, 1013.5, 2]], "BEB_cross_section_Å²": {"15 eV": 0.0782, "20 eV": 0.391, "30 eV": 1.43, "50 eV": 2.73, "70 eV": 3.31, "100 eV": 3.6, "200 eV": 3.34, "500 eV": 2.22, "1000 eV": 1.42}, "its_peak": {"eV": 116, "Å²": 3.63}, "BEB_rate_coefficient_for_Maxwellian_electrons_m³_per_s": {"kT = 2 eV": {"value": 1.1e-17, "with_the_methods'_highest_and_lowest_ionisation_energies": [1e-17, 1.2e-17]}, "kT = 3 eV": {"value": 1.6e-16, "with_the_methods'_highest_and_lowest_ionisation_energies": [1.5e-16, 1.6e-16]}, "kT = 5 eV": {"value": 1.7e-15, "with_the_methods'_highest_and_lowest_ionisation_energies": [1.6e-15, 1.7e-15]}, "kT = 10 eV": {"value": 1.4e-14, "with_the_methods'_highest_and_lowest_ionisation_energies": [1.4e-14, 1.4e-14]}}, "on_G₀W₀'s_levels": {"G₀W₀_levels_[binding_eV,kinetic_eV,electrons,make-up]": [[13.0, 81.7, 2, "39% O 2p, 33% F 2p"], [14.9, 87.2, 4, "88% F 2p"], [19.0, 63.0, 2, "38% O 2p, 31% N 2p"], [19.4, 56.4, 2, "48% O 2p, 41% N 2p"], [20.1, 69.8, 2, "39% O 2p, 25% F 2p"], [23.7, 83.2, 2, "26% N 2s, 26% O 2s"], [36.7, 103.1, 2, "76% F 2s"], [40.1, 78.0, 2, "38% O 2s, 29% N 2s"], [398.9, 601.6, 2, "100% N 1s", "DFT's"], [527.2, 793.7, 2, "100% O 1s", "DFT's"], [673.9, 1012.9, 2, "100% F 1s", "DFT's"]], "BEB_cross_section_Å²": {"15 eV": 0.0797, "20 eV": 0.57, "30 eV": 1.84, "50 eV": 3.27, "70 eV": 3.88, "100 eV": 4.16, "200 eV": 3.8, "500 eV": 2.49, "1000 eV": 1.58}, "its_peak": {"eV": 110, "Å²": 4.17}, "BEB_rate_coefficient_for_Maxwellian_electrons_m³_per_s": {"kT = 2 eV": 1.5e-17, "kT = 3 eV": 2.2e-16, "kT = 5 eV": 2.3e-15, "kT = 10 eV": 1.8e-14}, "agreement": "Its first level, at 13.04 eV, is within 1% of ωB97M-V's vertical ionisation energy. Its peak is 15% above that on Hartree–Fock's levels, and its rate at kT = 3 eV is 39% above theirs."}, "in_ωB97M-V": {"dipole_moment_D": 1.47, "mean_polarisability_Å³": 2.49}, "atoms_in_ωB97X-D3(BJ)_Å": "N 0.000 0.000 0.000; O 0.669 0.176 -0.894; F 0.651 -0.932 0.949", "run_times": ["ωB97X-D3(BJ) relaxations of a neutral species, with its vibrations, and its single points in four functionals and with spin–orbit coupling, and its ions at that structure, its Hartree–Fock orbitals and its dipole in small fields, in PySCF (3 atoms): 70 s on 4 vCPUs (AMD EPYC).", "ωB97X-D3(BJ) single points of a neutral and its cation, with the neutral's Hartree–Fock orbitals and G0W0 levels, in PySCF (3 atoms): 11 s on 4 vCPUs (AMD EPYC)."]}